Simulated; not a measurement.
{"formula": "AgBiP2Se6", "space_group": "R-3", "property": "each d shell's own U and V, and the gap and moments with them", "method": {"name": "linear response for U and V, starting from the crystal as relaxed in r²SCAN+rVV10", "program": "dft", "settings": {"element": "Ag"}, "run_in": "PBEsol+U+V", "as_run": ["Linear response in the DFT code, in PBEsol, gives this crystal no U. Ag has a full d shell, with every orbital at least 98% filled, and a full shell barely responds to a shift of its levels, so that a U from it would mean nothing."], "in_general": "U, the repulsion within a d shell, and V, that with the ligands' p shells, come from their occupations' response to shifted levels, self-consistently in PBEsol, on the ground state's structure and magnetic order. A U belongs to its functional and orbitals, here the 2+ ions'. Gaps missed measured ones by 0.7 eV on average. A 3d oxide's valence top can be falsely O p, as in LiCoO₂. The DFT code calculates the states, their responses and each U and V. Our own scripts take means, gaps and orbitals' shares from its outputs, and the middle of any V that it gives only as a range."}, "structure": {"cell": {"a": 6.665, "c": 40.044}, "sites": [["Ag", "6c", 0, 0, 0.0932], ["Bi", "6c", 0, 0, 0.4125], ["P", "6c", 0, 0, 0.2223], ["P", "6c", 0, 0, 0.2789], ["Se", "18f", 0.0009, 0.3746, 0.6274], ["Se", "18f", 0.0113, 0.6475, 0.8716]], "relaxed_in": "r²SCAN+rVV10", "starting_structure": "a measured one from the Crystallography Open Database"}, "values": {"mean_U_by_linear_response_in_eV": null, "mean_V_to_the_ligands_by_linear_response_in_eV": null, "band_gap_by_PBEsol+U+V_in_eV": null, "largest_moment_of_an_atom_by_PBEsol+U+V_in_μB": null, "d_share_of_the_valence-band_top_by_PBEsol+U+V_in_%": null}, "notes_on_the_results": {"notes": ["Linear response in the DFT code, in PBEsol, gives this crystal no U. Ag has a full d shell, with every orbital at least 98% filled, and a full shell barely responds to a shift of its levels, so that a U from it would mean nothing."]}, "run_times": {"this_calculation": ["PBEsol+U+V ground state (20 atoms, 4 k-points): 3 s on 32 vCPUs (Intel Xeon)."]}}